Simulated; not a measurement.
{"material": "amorphous SiO₂/largely crystalline HfO₂ with an oxide layer of 75% Li and 25% Ba", "family": "dipole layers between amorphous silica and largely crystalline hafnia", "design": {"dopant": "Li", "codopant": "Ba", "share": 25}, "added_cations_1e14_per_cm2": {"Ba": 1.81, "Li": 5.44}, "method": "Learned potentials made this structure. NEP89 quenched the two films, and PET-MAD relaxed them, and then, with every mass set to 25 u, melted the middle of the stack at 5000 K, held it at 3200 K for 4.5 ps, cooled it to 1400 K in 9 ps and then to 100 K, and relaxed it. r²SCAN at 500 eV (PAW, Γ point, dipole correction) then relaxed it for up to 12 steps, towards 0.12 eV/Å. Atoms tagged 0 stayed where the potentials put them, and those tagged 2 moved as one body. The undoped stacks' and crystalline oxides' values were calculated beforehand in the DFT code, with the same PAW files. A threshold shift is the vacuum step of a blank, which is the same stack with a layer of HfO₂, less this stack's.", "check_against_measurements": "This method missed its check: for six elements, differences between mean shifts were 0.32 V off, where 0.25 was allowed and predicting no change gives 0.44. That supports a large change's direction, and not its size. The other quantities are unchecked. No measured shift was compared for Ba. No measured shift was compared for Li.", "limits": "There is no silicon channel, gate metal or fixed charge, and the layer was put at the interface by hand. The potentials have no explicit long-range electrostatics. PET-MAD's energies favour large dipoles more than r²SCAN's do, so it probably exaggerates differences between layers. The slab's free faces can set its gap. The melt's height is fixed by an assumed volume for each oxide, which the added thickness mostly repeats.", "note": "This is one small glass. Its step scatters from glass to glass by 0.6 to 1.2 V, depending on the layer, so only the mean of many is a prediction. A state's shares are as the DFT code divides it among the atoms, and another division would give other shares.", "zero_of_the_shifts": "The blank only adds HfO₂ to HfO₂, which should shift nothing, yet its vacuum step lies 0.26 ± 0.05 V from that of the stack with no layer, for an unknown cause. So the zero of these shifts is unsure by about that much, and those from the blank were mostly more negative than the measured ones.", "threshold_shift_of_all_cells_V": {"mean": -1.077, "standard_error": 0.077, "cells": 126, "mean_from_the_stack_with_no_layer": -0.805}, "r2SCAN": {"vacuum_step_hafnia_less_silica_eV": -0.306, "slab_gap_eV": 4.039, "highest_filled_state_shares": {"O": 0.93, "Si": 0.04, "Hf": 0.01, "Li": 0.0, "Ba": 0.02}, "lowest_empty_state_shares": {"O": 0.56, "Si": 0.12, "Hf": 0.21, "Li": 0.08, "Ba": 0.03}, "threshold_shift_V": -1.384, "largest_force_left_eV_per_angstrom": 0.116, "dopants": {"Ba": {"effective_coordination_number": 4.03, "oxygen_bond_angstrom": 2.637, "share_of_its_oxygens_on_Si": 0.8, "share_of_its_oxygens_on_Hf": 0.3}, "Li": {"effective_coordination_number": 2.54, "oxygen_bond_angstrom": 1.902, "share_of_its_oxygens_on_Si": 0.8, "share_of_its_oxygens_on_Hf": 0.33}}, "Si_O_Si_bridges": 39, "oxygens_on_one_Si": 18, "O_O_bonds": 0}, "structure_from_the_learned_potentials": {"cell_angstrom": [10.5, 10.5, 28.0], "elements": "O O O O O O O O O Si O O Si Si O Si Si Si O O O O O O O Si O O O O O Si O O O O O O O O O O Si Si Si O Si O O O Si O O O Si Si O O Si Si Si O Si O Si Si O O Si O Si Si O Hf O O O O O O O Hf Hf O O O Hf Hf O Hf O O O Hf Hf O Hf O O O Hf O O O O O O Hf O O O O Hf O O Hf O Hf Hf O O O O Hf O Hf O O O O O Hf O Hf Hf O Hf Hf O Hf O Hf O O O Li O Li Li Ba Li Li Ba O O O Li", "tags": "1001000100101011101011011101100011011110001100100000001011101111101100002221211212211121211222111111121212112122211111221221121112222212212221221111111111111", "positions_angstrom": [[2.34, 1.916, 10.303], [7.977, 2.748, 6.893], [0.426, 9.484, 7.476], [9.55, 2.109, 15.118], [2.584, 2.646, 5.766], [4.185, 0.449, 6.227], [9.515, 9.741, 5.289], [1.666, 6.095, 9.855], [2.039, 4.202, 7.792], [7.746, 1.691, 8.089], [1.778, 1.284, 13.973], [6.371, 1.012, 7.632], [2.672, 0.549, 9.45], [0.568, 9.525, 5.849], [10.24, 4.477, 16.008], [5.241, 4.866, 9.677], [1.852, 5.682, 11.479], [9.56, 9.828, 8.263], [8.076, 1.117, 12.077], [1.297, 8.131, 5.352], [8.306, 6.545, 10.02], [4.276, 0.235, 9.88], [8.597, 4.931, 5.652], [6.716, 8.956, 10.166], [7.57, 2.187, 9.653], [3.348, 2.932, 11.074], [0.085, 3.268, 6.264], [8.528, 8.333, 12.022], [5.461, 5.864, 10.918], [8.351, 9.051, 7.508], [9.152, 0.88, 8.093], [5.559, 10.349, 6.885], [5.624, 4.755, 14.326], [0.55, 6.05, 12.266], [2.138, 6.81, 7.527], [1.77, 9.837, 9.908], [9.336, 9.179, 9.766], [6.884, 3.385, 12.217], [2.223, 4.103, 11.301], [9.245, 4.48, 8.236], [2.243, 1.184, 7.918], [7.773, 6.522, 7.603], [8.153, 8.14, 10.483], [4.622, 7.106, 11.595], [9.147, 3.828, 6.727], [1.614, 5.299, 5.469], [6.761, 3.676, 13.829], [8.038, 7.598, 5.266], [1.598, 0.23, 5.516], [6.657, 4.666, 8.862], [1.607, 3.85, 6.274], [4.051, 5.562, 8.786], [10.165, 6.702, 6.632], [6.602, 9.758, 5.745], [8.015, 2.498, 11.266], [1.216, 6.734, 6.192], [3.795, 2.245, 12.46], [5.426, 7.739, 12.767], [5.171, 9.334, 9.716], [2.69, 1.112, 6.349], [3.691, 9.228, 15.657], [3.118, 6.556, 12.0], [9.016, 3.586, 15.507], [4.234, 8.16, 10.353], [2.962, 2.357, 13.868], [8.066, 5.465, 8.783], [4.6, 3.453, 10.197], [9.365, 3.372, 11.212], [8.619, 6.443, 6.23], [5.19, 9.317, 8.117], [2.451, 5.576, 8.54], [8.099, 9.102, 5.896], [5.664, 3.938, 20.917], [4.195, 7.438, 22.304], [2.899, 2.192, 22.679], [2.45, 4.636, 16.806], [5.341, 9.188, 22.73], [6.91, 7.594, 17.089], [9.738, 7.293, 16.907], [8.194, 3.94, 20.727], [7.905, 3.519, 16.737], [6.781, 5.688, 21.207], [1.53, 2.191, 21.204], [2.448, 2.243, 18.864], [7.15, 5.641, 19.087], [4.914, 3.733, 17.222], [1.532, 9.19, 21.202], [3.086, 0.352, 18.564], [0.093, 2.188, 22.731], [3.932, 4.261, 15.443], [4.335, 5.893, 18.732], [2.9, 9.193, 22.676], [2.898, 5.694, 22.678], [4.195, 0.438, 22.307], [8.439, 3.859, 18.727], [4.366, 9.17, 18.941], [0.592, 5.718, 17.314], [7.432, 0.391, 17.089], [6.622, 2.351, 14.775], [4.204, 8.03, 16.738], [5.849, 9.338, 17.513], [2.945, 7.44, 20.719], [1.77, 9.203, 19.007], [5.34, 5.688, 22.729], [3.961, 2.288, 15.172], [8.149, 5.691, 22.683], [6.928, 2.338, 18.922], [6.204, 2.072, 16.922], [0.414, 3.941, 20.917], [4.861, 0.863, 17.786], [0.416, 7.44, 20.916], [0.093, 9.19, 22.73], [9.446, 7.44, 22.309], [8.264, 4.345, 14.228], [9.572, 2.289, 18.948], [3.293, 4.164, 18.611], [1.783, 5.599, 19.072], [0.537, 0.888, 15.53], [4.194, 3.937, 22.307], [8.195, 0.44, 20.725], [9.564, 9.065, 18.702], [8.151, 2.192, 22.684], [8.196, 7.439, 20.725], [0.462, 8.934, 17.234], [1.764, 7.369, 17.108], [6.782, 2.19, 21.209], [2.546, 10.179, 16.583], [2.941, 8.782, 14.357], [0.049, 9.567, 15.207], [2.944, 0.44, 20.721], [5.667, 0.44, 20.917], [9.447, 0.438, 22.308], [0.416, 0.44, 20.913], [1.53, 5.691, 21.203], [3.212, 7.511, 18.569], [5.341, 2.189, 22.734], [6.783, 9.189, 21.207], [8.755, 0.476, 18.647], [5.669, 7.439, 20.916], [9.445, 3.939, 22.311], [8.15, 9.192, 22.682], [8.322, 7.346, 18.528], [2.942, 3.94, 20.723], [0.092, 5.69, 22.732], [0.078, 0.498, 17.438], [8.82, 10.163, 11.535], [2.552, 3.931, 14.03], [5.888, 5.857, 17.8], [9.62, 4.829, 12.36], [7.205, 7.426, 14.309], [2.112, 8.191, 9.239], [7.058, 0.954, 13.616], [1.183, 8.701, 12.791], [9.628, 5.519, 18.667], [5.193, 9.909, 15.559], [7.119, 9.196, 19.126], [0.535, 2.984, 10.572]]}, "structure_after_r2SCAN": {"cell_angstrom": [10.5, 10.5, 28.0], "elements": "O O O O O O O O O Si O O Si Si O Si Si Si O O O O O O O Si O O O O O Si O O O O O O O O O O Si Si Si O Si O O O Si O O O Si Si O O Si Si Si O Si O Si Si O O Si O Si Si O Hf O O O O O O O Hf Hf O O O Hf Hf O Hf O O O Hf Hf O Hf O O O Hf O O O O O O Hf O O O O Hf O O Hf O Hf Hf O O O O Hf O Hf O O O O O Hf O Hf Hf O Hf Hf O Hf O Hf O O O Li O Li Li Ba Li Li Ba O O O Li", "tags": "1001000100101011101011011101100011011110001100100000001011101111101100002221211212211121211222111111121212112122211111221221121112222212212221221111111111111", "positions_angstrom": [[2.37, 1.842, 10.316], [7.977, 2.748, 6.893], [0.426, 9.484, 7.476], [9.625, 2.636, 14.775], [2.584, 2.646, 5.766], [4.185, 0.449, 6.227], [9.515, 9.741, 5.289], [1.677, 6.15, 9.838], [2.039, 4.202, 7.792], [7.746, 1.691, 8.089], [1.779, 1.735, 13.54], [6.371, 1.012, 7.632], [2.692, 0.501, 9.434], [0.568, 9.525, 5.849], [10.439, 5.05, 15.574], [5.237, 4.836, 9.637], [1.885, 5.654, 11.45], [9.56, 9.828, 8.263], [7.692, 1.15, 12.1], [1.297, 8.131, 5.352], [8.325, 6.539, 10.019], [4.288, 0.195, 9.893], [8.597, 4.931, 5.652], [6.757, 8.956, 10.138], [7.559, 2.201, 9.62], [3.432, 2.92, 10.897], [0.085, 3.268, 6.264], [8.582, 8.34, 11.989], [5.385, 5.76, 10.943], [8.351, 9.051, 7.508], [9.152, 0.88, 8.093], [5.559, 10.349, 6.885], [5.766, 5.11, 13.975], [0.554, 5.944, 12.21], [2.138, 6.81, 7.527], [1.784, 9.789, 9.876], [9.381, 9.146, 9.738], [6.955, 3.621, 11.952], [2.327, 4.114, 11.081], [9.245, 4.48, 8.236], [2.243, 1.184, 7.918], [7.773, 6.522, 7.603], [8.199, 8.154, 10.452], [4.622, 7.084, 11.556], [9.147, 3.828, 6.727], [1.614, 5.299, 5.469], [6.877, 3.998, 13.53], [8.038, 7.598, 5.266], [1.598, 0.23, 5.516], [6.657, 4.666, 8.862], [1.607, 3.85, 6.274], [4.051, 5.562, 8.786], [10.165, 6.702, 6.632], [6.602, 9.758, 5.745], [7.97, 2.466, 11.23], [1.216, 6.734, 6.192], [4.011, 2.388, 12.298], [5.459, 7.797, 12.652], [5.195, 9.304, 9.713], [2.69, 1.112, 6.349], [4.021, 9.67, 15.238], [3.102, 6.599, 11.985], [9.204, 4.143, 15.142], [4.276, 8.093, 10.275], [3.065, 2.676, 13.603], [8.066, 5.465, 8.783], [4.641, 3.35, 9.937], [9.439, 3.124, 11.242], [8.619, 6.443, 6.23], [5.19, 9.317, 8.117], [2.451, 5.576, 8.54], [8.099, 9.102, 5.896], [6.083, 4.46, 20.514], [4.613, 7.96, 21.902], [3.318, 2.713, 22.277], [2.7, 5.088, 16.423], [5.76, 9.71, 22.327], [7.273, 8.089, 16.735], [10.103, 7.804, 16.54], [8.612, 4.462, 20.324], [8.114, 4.156, 16.38], [7.2, 6.21, 20.805], [1.949, 2.713, 20.802], [2.785, 2.738, 18.507], [7.54, 6.174, 18.692], [5.14, 4.115, 16.868], [1.95, 9.712, 20.8], [3.425, 0.845, 18.148], [0.511, 2.71, 22.328], [4.129, 4.563, 15.106], [4.696, 6.376, 18.287], [3.318, 9.715, 22.274], [3.316, 6.216, 22.276], [4.613, 0.96, 21.904], [8.826, 4.41, 18.335], [4.733, 9.654, 18.52], [0.934, 6.218, 16.902], [7.794, 0.896, 16.707], [6.697, 2.753, 14.553], [4.595, 8.495, 16.306], [6.206, 9.842, 17.106], [3.363, 7.962, 20.317], [2.142, 9.698, 18.611], [5.758, 6.209, 22.327], [3.945, 2.576, 14.963], [8.567, 6.213, 22.281], [7.324, 2.845, 18.583], [6.56, 2.58, 16.668], [0.833, 4.463, 20.515], [5.212, 1.322, 17.392], [0.834, 7.962, 20.514], [0.511, 9.712, 22.327], [9.864, 7.962, 21.907], [8.367, 4.755, 13.842], [9.945, 2.822, 18.442], [3.61, 4.662, 18.234], [2.155, 6.139, 18.668], [0.557, 1.356, 15.072], [4.612, 4.459, 21.905], [8.613, 0.962, 20.323], [9.957, 9.602, 18.31], [8.569, 2.714, 22.282], [8.614, 7.961, 20.323], [0.85, 9.438, 16.833], [2.128, 7.847, 16.681], [7.2, 2.712, 20.807], [2.912, 10.564, 16.217], [3.217, 9.248, 13.958], [0.24, 9.982, 14.828], [3.363, 0.962, 20.318], [6.085, 0.962, 20.515], [9.866, 0.96, 21.906], [0.834, 0.962, 20.511], [1.948, 6.213, 20.801], [3.579, 7.997, 18.153], [5.76, 2.711, 22.332], [7.201, 9.711, 20.804], [9.13, 0.991, 18.254], [6.087, 7.961, 20.514], [9.863, 4.461, 21.909], [8.569, 9.714, 22.28], [8.714, 7.883, 18.147], [3.36, 4.462, 20.32], [0.51, 6.212, 22.33], [0.465, 1.01, 17.002], [8.558, 10.186, 11.818], [2.773, 4.28, 13.656], [6.274, 6.468, 17.428], [9.579, 4.809, 12.138], [7.332, 7.515, 14.108], [1.974, 8.138, 9.144], [6.386, 1.039, 13.659], [1.319, 8.79, 12.59], [10.028, 6.031, 18.3], [5.52, 10.38, 15.076], [7.5, 9.721, 18.712], [0.644, 2.805, 10.766]]}, "run_times": ["melt and quench of 2 cells with the learned potential PET-MAD, 64 runs (157 atoms): 1,957 to 4,808 s each on 4 vCPUs (AMD EPYC, Intel Xeon).", "r²SCAN relaxation, 126 runs (157 atoms): 85 to 944 s each on 16 vCPUs (AMD EPYC, Intel Xeon).", "HSE06 single point, 4 runs (157 atoms): 383 to 562 s each on 16 vCPUs (AMD EPYC)."]}